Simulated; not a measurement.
{"formula": "ScPd", "space_group": "Pm-3m", "property": "relaxed structure and ground state", "method": {"name": "r²SCAN+rVV10", "program": "dft", "in_general": "The crystal is relaxed with density functional theory in a plane-wave PAW code, using r²SCAN+rVV10, with spin. That is r²SCAN, a meta-GGA functional, with the nonlocal rVV10 term for dispersion forces. DFT starts from a learned potential's guess (PET-MAD or PET-OMat) where that lies near the starting structure, and from the starting structure too where the guess goes far. A few collinear magnetic orders are tried wherever a moment survives, and the relaxation keeps the starting symmetry unless such an order lowers it. All this is at 0 K, for perfectly ordered crystals, without zero-point energy, spin–orbit coupling or a Hubbard U."}, "values": {"volume_Å3_per_atom": 17.67, "density_g_per_cm3": 7.11, "formation_energy_eV_per_atom": -0.901, "cohesive_energy_eV_per_atom": 5.23, "band_gap_eV": 0.0, "magnetic_order": "none"}, "structure": {"cell": {"a": 3.282}, "sites": [["Sc", "1a", 0, 0, 0], ["Pd", "1b", 0.5, 0.5, 0.5]], "relaxed_in": "r²SCAN+rVV10", "starting_structure": "a measured one from the Crystallography Open Database", "before_relaxation": {"space_group": "Pm-3m", "cell": {"a": 3.283}, "sites": [["Sc", "1a", 0, 0, 0], ["Pd", "1b", 0.5, 0.5, 0.5]]}}, "measured": ["Measured at an unlisted temperature: a = 3.283 Å (Transactions of the Metallurgical Society of AIME 224, 1082, 1962; COD 1523179). The relaxed volume is 0.1% smaller."], "notes_on_the_results": {"notes": ["Relaxed ScPd: space group Pm-3m, 2 atoms in the primitive cell, 17.67 Å³ per atom, 7.11 g/cm³", "Neighbours: Sc has 8 Pd at 2.84 Å and 6 Sc at 3.28 Å. Pd has 8 Sc at 2.84 Å and 6 Pd at 3.28 Å.", "Formation energy: −0.901 eV per atom, from hcp Sc (space group P6_3/mmc, ferromagnetic in r²SCAN+rVV10, unlike the real metal; the moments lower it by about 40 meV per atom) and fcc Pd (space group Fm-3m, ferromagnetic in r²SCAN+rVV10, unlike the real metal; the moments lower it by about 10 meV per atom).", "Magnetism: no moments. No lower state came from starting with parallel or opposed spins.", "Band gap (r²SCAN+rVV10): none, so it is a metal. The density of states at the Fermi level, averaged over about 0.1 eV, is 0.59 per eV per atom."]}, "run_times": {"this_calculation": ["r²SCAN+rVV10 single point, 9 runs: from 2 s (2 atoms, 1,458 k-points, light settings) to 10 s (4 atoms, 1,024 k-points, spin-polarised, light settings) on 4 vCPUs (AMD EPYC), summing to 42 s.", "r²SCAN+rVV10 relaxation, 2 runs (2 atoms): 10 s (5,488 k-points, 4 steps) and 11 s (2,916 k-points, 5 steps) on 4 vCPUs (AMD EPYC).", "r²SCAN+rVV10 single point with band energies (2 atoms, 1,372 k-points, bands at 204 k-points): 3 s on 4 vCPUs (AMD EPYC).", "Together these used 4.4 vCPU-minutes."]}}